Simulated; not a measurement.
{"what": "The passage of one Hf atom through monolayer 1H-MoSe₂ with a vacancy of one Mo and three of its Se neighbours (cut from the upper face).", "series": ["Metals through monolayer 1H-MoSe₂ with a vacancy of one Mo and three of its Se neighbours (cut from the upper face) (the metal changes)", "Hf through openings in monolayer 1H-MoSe₂ (the opening changes)"], "method": "Plane-wave PAW DFT in our DFT code, with a smooth cutoff about 450 eV, Gaussian smearing of 0.01 eV, a dipole correction and a search for lower electronic states at each minimum and top. Structures, and every value that names no other method, are from r²SCAN+rVV10 on Γ alone, at its own lattice constant. The values of HSE06+rVV10, rev-vdW-DF2, RPBE are single points at those structures, and not their own minima or saddles. HSE06's rVV10 has our DFT code's own fitted damping. RPBE has no dispersion. Each value under energies includes the change that r²SCAN+rVV10 gave on a Γ-centred 3×3 k-mesh. The periodic cell is neutral, with one guest, and the sheet free-standing, with no substrate, metal film or field. Energies are static, with no zero-point or thermal terms, and with collinear spin and no spin–orbit coupling.", "search": "The learned potential PET-MAD-S 1.6 proposed the structures: it dropped the atom on up to ten spots of each face (or of one, where they're alike) and put it at 16 random places in the sheet, all within 2.5 Å of the defect's middle, and relaxed 15 ways through, of which 2 had their minima relaxed in DFT. The minima and tops given here were then relaxed in r²SCAN+rVV10, with every atom free and the cell fixed, the tops by a climbing elastic band. The atom was also dropped into the widest channel in r²SCAN+rVV10 itself. The path is the lowest over all those hops, which may be joined through copies by symmetry. Hops that looked far lower than the highest weren't climbed. No path was tried on which the atom stays behind in place of one of the sheet's, so a lower route may exist. The landings and the path were chosen on the coarser k-mesh. In choosing the deepest minimum, one more within 0.15 eV of the lowest was also compared on the finer one.", "lab_check": "The barriers are unchecked, as we found no measured one for a metal's passage through a known opening. Against related measurements, mostly on supported sheets or bulk crystals, r²SCAN+rVV10 missed two of our marks. Taking a top under the free atom's energy plus 0.3 eV as passable, it gave 4 of 5 reported outcomes (3 of them inferred with DFT's help), but not the only one that was blocked, Au at bilayer silica. For K on graphene it gave a binding 46% (0.46 eV) stronger, and a height just over 7% lower, than those on graphite, against marks of 25% and 7%. It met our marks on 6 bond lengths in graphene's holes (1.2% off on average; 4 are EXAFS fits of N-doped carbon powders) and on adatoms' sites and magnetism (5 of 6 right, but not Co's site).", "known_errors": "The search can miss a lower path or minimum. A second one, with other random starts and twice the effort, moved 5 of 58 random cases' barriers by over 0.1 eV: one down by 0.4 eV (53%), and four up by 8 to 14%. Another learned potential led DFT to a barrier over 0.1 eV lower in 2 of 27 (by 4 to 5%), and to such a deeper minimum in 1 of 28 (by 7% of its binding). Cells about twice as large moved 10 barriers by 0.05 eV on average (1.5% of their mean, but 45% of the smallest), and their binding energies by up to 7%, though the cases that depend most on the k-mesh weren't among them. In 4 cases VASP, on the same structures, differed by up to 0.02 eV in the barrier (at most 8%) and up to 0.13 eV in the binding energy (29% of that one).", "definitions": "A minimum counts if the guest has pulled none of the sheet's atoms from its place and lies within 3.3 Å of the defect's axis, or else only where no other was found. A landing is the lowest such one that an atom dropped from that side relaxed into, which can lie within the sheet, or at which the proposed paths stopped at over 2.2 Å from the middle on that side, if the way from there has the same top. A barrier is the path's top over that landing, so it leaves out the energy to get away again afterwards. The binding energy is the free atom's and the empty sheet's, less that of the deepest minimum that counts, which needn't lie on the path. A height is over the sheet's middle plane, as that lies about the atom. The solid metal is hcp Hf.", "empty_sheet": {"cell": "Mo26Se51", "unstrained_lattice_constant_A": 3.304, "faces_are_alike": false, "widest_straight_channel_radius_to_the_nuclei_A": 1.8, "cell_moment_muB": {"r²SCAN+rVV10": 0.0, "HSE06+rVV10": 0.0, "rev-vdW-DF2": 0.0, "RPBE": 0.0}, "highest_filled_and_lowest_empty_level_from_the_upper_vacuum_eV": {"r²SCAN+rVV10": [-5.38, -4.5], "HSE06+rVV10": [-5.7, -4.41]}, "about": "This is the lowest form that was found from starts near the plain cut. One whose atoms have hopped to other sites could be lower.", "largest_move_as_the_opening_relaxed_A": 2.61, "rebuilt": "Its lowest form that was found, which is used here, has moved one Se from a height of -1.7 to 0.9 Å."}, "free_atom_moment_muB": {"r²SCAN+rVV10": 2.0, "HSE06+rVV10": 2.0, "rev-vdW-DF2": 2.0, "RPBE": 2.0}, "outcome": "From above the atom relaxes as far as it does from below, so no barrier was found on the way in. What holds it back is the depth of its minimum. In r²SCAN+rVV10 the opening holds the atom 6.1 eV more tightly than the perfect sheet does, so getting away costs more than passing.", "energies": {"barrier_from_above_eV": {"r²SCAN+rVV10": 0.0}, "barrier_from_below_eV": {"r²SCAN+rVV10": 0.0}, "binding_energy_eV": {"r²SCAN+rVV10": 8.39, "HSE06+rVV10": 8.52, "rev-vdW-DF2": 8.0, "RPBE": 7.4}, "deepest_minimum_over_the_solid_metal_eV": {"r²SCAN+rVV10": -1.71}, "deepest_minimum_over_an_adatom_on_the_perfect_sheet_eV": {"r²SCAN+rVV10": -6.08, "HSE06+rVV10": -6.31, "rev-vdW-DF2": -5.9, "RPBE": -5.93}}, "agreement": {"binding_energy": "The 4 functionals span 1.12 eV (13% of r²SCAN+rVV10's value), and agree on the sign."}, "landing_from_above": {"height_A": -0.13, "nearest_neighbours_A": {"Se": [2.54, 2.57, 2.58], "Mo": [3.0, 3.08, 3.21, 3.27, 3.47]}, "guest_hirshfeld_moment_muB": 0.28, "guest_bader_charge_e": 1.6, "largest_move_of_a_sheet_atom_A": 0.81, "cell_moment_muB": {"r²SCAN+rVV10": 2.0, "HSE06+rVV10": 2.0, "rev-vdW-DF2": 2.0, "RPBE": 2.0}, "highest_filled_and_lowest_empty_level_from_the_upper_vacuum_eV": {"r²SCAN+rVV10": [-5.52, -5.15], "HSE06+rVV10": [-5.77, -4.99]}}, "structures": {"about": "Cartesian positions in Å, from r²SCAN+rVV10, of the guest and of 24 of the sheet's atoms about its way.", "cell": [[14.866, 8.583, 0.0], [-14.866, 8.583, 0.0], [0.0, 0.0, 17.0]], "empty": ["Mo 3.38 0.04 -0.09", "Se 4.93 -0.96 1.61", "Se 4.98 -0.91 -1.74", "Se -3.30 1.85 1.64", "Se -3.29 1.95 -1.73", "Se 1.49 -0.78 -1.33", "Mo -1.69 2.83 -0.02", "Se 0.00 1.38 0.90", "Se -1.67 4.69 1.64", "Mo 1.69 2.83 -0.02", "Se 3.30 1.85 1.64", "Se 3.29 1.95 -1.73", "Se 1.67 4.68 1.64", "Se 1.63 4.73 -1.67", "Mo -1.67 -2.89 -0.21", "Se 0.00 -3.60 1.54", "Se 0.00 -3.84 -1.81", "Mo 1.67 -2.88 -0.21", "Se 3.24 -3.75 1.56", "Se 3.32 -3.85 -1.78", "Se -3.24 -3.75 1.56", "Se -3.32 -3.85 -1.78", "Mo -3.38 0.04 -0.09", "Se -1.49 -0.77 -1.32"], "landing_from_above": ["Hf 0.18 -0.16 -0.15", "Mo 3.26 -0.06 -0.17", "Se 4.86 -0.96 1.56", "Se 4.97 -0.92 -1.77", "Se -3.31 1.83 1.63", "Se -3.25 1.94 -1.68", "Se 1.73 -0.93 -2.01", "Mo -1.63 2.79 0.04", "Se -0.01 1.67 1.65", "Se -1.67 4.68 1.69", "Mo 1.61 2.78 0.03", "Se 3.28 1.78 1.59", "Se 3.24 1.93 -1.70", "Se 1.67 4.67 1.69", "Se 1.61 4.68 -1.63", "Mo -1.64 -2.80 -0.19", "Se 0.02 -3.54 1.52", "Se 0.01 -3.82 -1.79", "Mo 1.66 -2.76 -0.22", "Se 3.23 -3.70 1.53", "Se 3.30 -3.83 -1.79", "Se -3.22 -3.72 1.56", "Se -3.29 -3.83 -1.77", "Mo -3.30 0.00 -0.10", "Se -1.65 -0.86 -1.81"]}, "run_times": ["relaxation with r²SCAN+rVV10 in our DFT code (3 atoms): 7 s on 8 vCPUs (AMD EPYC).", "starting structures, relaxed by the learned potential PET-MAD-S 1.6 (77 atoms): 65 s on 4 vCPUs (AMD EPYC).", "r²SCAN+rVV10 relaxations in our DFT code, with searches for lower electronic states, 32 runs (77 to 78 atoms): 201 to 8,812 s each on 16 vCPUs (AMD EPYC, Intel Xeon).", "a search for resting places and paths, by the learned potential PET-MAD-S 1.6 (78 atoms): 784 s on 8 vCPUs (AMD EPYC).", "single points in our DFT code, with searches for lower electronic states, by r²SCAN+rVV10, rev-vdW-DF2, RPBE, 5 runs (1 to 78 atoms): 75 to 2,343 s each on 16 vCPUs (AMD EPYC, Intel Xeon 6975P-C).", "HSE06+rVV10 single point in our DFT code, started from r²SCAN+rVV10's, with searches for lower electronic states, 2 runs (78 atoms): 95 to 104 s each on one H100.", "HSE06+rVV10 single point in our DFT code, started from r²SCAN+rVV10's, with searches for lower electronic states, 2 runs (1 to 77 atoms): 18 to 182 s each on one H200.", "r²SCAN+rVV10 relaxation of the solid metal in our DFT code (2 atoms): 29 s on 8 vCPUs (AMD EPYC)."]}